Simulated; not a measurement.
{"formula": "Pd6BiSb", "space_group": "Pmma", "property": "electric field gradients and quadrupole couplings", "method": {"name": "r²SCAN", "program": "our DFT code", "known_error": "In our tests on 74 crystals, 83 quadrupole couplings of various elements lay typically 10% from the measured ones, and within 25% four times in five, though small ones can be far off."}, "notes": ["The gradients are for atoms at rest. Vzz is the tensor's principal value of largest size. A coupling is the size of eQVzz/h, for the isotope's tabulated quadrupole moment Q (Stone, IAEA, INDC(NDS)-0833, 2021, and for Bi arXiv:2503.19488). A site's number counts its element's sites in the structure's order. The gradients are calculated with harder PAW data than usual, which can change the gradients at elements other than Bi by about a tenth.", "Spin–orbit coupling is left out, which can move the gradients at and beside Bi and Sb. In our tests it moved some heavy elements' by next to nothing, and Bi's in Bi₂Se₃ by over half.", "At Pd1, Pd2, Pd3 and Pd4, a coarser mesh of k-points may change the gradient by up to a quarter, or by 0.04 × 10²¹ V/m² where it is small."], "caution": "Some of these results are doubtful; see the notes after them.", "structure": {"cell": {"a": 9.357, "b": 5.795, "c": 4.94}, "sites": [["Pd", "2a", 0, 0, 0], ["Pd", "2f", 0.25, 0.5, 0.36], ["Pd", "4h", 0, 0.2435, 0.5], ["Pd", "4k", 0.25, 0.2441, 0.8483], ["Bi", "2b", 0, 0.5, 0], ["Sb", "2e", 0.25, 0, 0.3614]], "relaxed_in": "r²SCAN", "starting_structure": "a calculated one, made by putting other elements into a structure from the Materials Project or the Crystallography Open Database and relaxing it with the learned potential PET-OMat"}, "values": {"sites": {"Pd1": {"Vzz_1e21_V_per_m2": -6.73, "asymmetry": 0.22, "isotope": "105Pd", "quadrupole_coupling_size_MHz": 107, "highest_NQR_line_MHz": 31.9}, "Pd2": {"Vzz_1e21_V_per_m2": 1.56, "asymmetry": 0.97, "isotope": "105Pd", "quadrupole_coupling_size_MHz": 24.8, "highest_NQR_line_MHz": 6.6}, "Pd3": {"Vzz_1e21_V_per_m2": 3.84, "asymmetry": 0.41, "isotope": "105Pd", "quadrupole_coupling_size_MHz": 61.3, "highest_NQR_line_MHz": 17.8}, "Pd4": {"Vzz_1e21_V_per_m2": -2.14, "asymmetry": 0.85, "isotope": "105Pd", "quadrupole_coupling_size_MHz": 34.1, "highest_NQR_line_MHz": 9.24}, "Bi": {"Vzz_1e21_V_per_m2": -6.72, "asymmetry": 0.86, "Vzz_axis": "at 42° to its shortest bond (to Pd)", "isotope": "209Bi", "quadrupole_coupling_size_MHz": 68.6, "highest_NQR_line_MHz": 10.7}, "Sb": {"Vzz_1e21_V_per_m2": null}}}, "ground_state": {"method": "r²SCAN", "program": "our DFT code", "energy_above_hull_meV_per_atom": 27, "magnetic_order": "none"}, "notes_on_the_results": {"notes": ["In 10²¹ V/m², Vzz comes out as −0.78 (asymmetry 0.34) at Sb. That isn't given as a value, since it changes much with the k-points.", "At Bi, a coarser mesh of k-points changes the gradient by 7%.", "By Löwdin's projections, Bi's p orbital along the axis of Vzz holds 1.08 electrons, and the two across it 1.03 each on average. These counts move charge from anions to cations, so they compare only between sites with like neighbours, and to about 0.03 electron. In our tests an imbalance of under 0.2 electron followed the gradient poorly.", "The gradient at Pd1, Pd2, Pd3 and Pd4 is what is left of large parts that cancel. In our repeats of gradients over 0.3 × 10²¹ V/m² that passed our other checks, our DFT code's and VASP's sizes differed by over a quarter at 3 of 36 sites of Pd and 12 of 55 of Pt.", "Where the asymmetry is near 1, Vzz's sign and axis say little."]}, "run_times": {"this_property": ["Our DFT code, r²SCAN single point with electric field gradients, 2 runs (16 atoms, 800 eV cutoff): 84 s (336 k-points) and 1.8 min (720 k-points) on 16 vCPUs (Intel Xeon).", "Our DFT code, r²SCAN single point (16 atoms, 336 k-points): 32 s on 16 vCPUs (Intel Xeon).", "Together these used 59 vCPU-minutes."]}}